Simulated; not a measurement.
{"formula": "TaVPt2", "space_group": "P4/mmm", "property": "plasma frequency and Fermi velocity", "method": {"name": "r²SCAN", "program": "The DFT code and BoltzTraP2 26.3.1", "known_error": "In our tests on 28 metals, its plasma frequencies missed the measured ones by 13% in the median and were mostly too high, most of all in the magnets Fe and FeSn, at 1.7 and 2.6 times the measured."}, "notes": ["BoltzTraP2 interpolated the bands from 1063 irreducible k-points. The sums over the Fermi surface are at 300 K, without spin–orbit coupling. The plasma frequency is Drude's, unscreened. All electrons are taken to have one mean free path λ, which isn't calculated. Correlations that make electrons heavier are left out.", "These are the figures of the magnetic order that is given, and can change much with that order."], "caution": "The crystal's structure or ground state is in some doubt; see the notes after the results.", "structure": {"cell": {"a": 3.886, "c": 4.018}, "sites": [["Ta", "1a", 0, 0, 0], ["V", "1c", 0.5, 0.5, 0], ["Pt", "2e", 0, 0.5, 0.5]], "relaxed_in": "r²SCAN", "starting_structure": "a calculated one from the Alexandria database"}, "values": {"plasma_frequency_eV": 4.56, "rms_fermi_velocity_1e5_m_per_s": 4.18, "resistivity_times_mean_free_path_1e-16_ohm_m2": 11.6, "lowest_plasma_frequency_eV": 4.2, "highest_plasma_frequency_eV": 5.2, "resistivity_times_mean_free_path_along_best_axis_1e-16_ohm_m2": 11.2, "resistivity_times_mean_free_path_along_worst_axis_1e-16_ohm_m2": 11.8}, "ground_state": {"method": "r²SCAN", "program": "dft", "energy_above_hull_meV_per_atom": 19, "magnetic_order": "antiferromagnetic"}, "notes_on_the_results": {"notes": ["The plasma frequency is 4.20 eV in the ab plane and 5.20 along c, with a root mean square of 4.56. On their own k-mesh, these sums have 0.69 states per eV and atom at the Fermi level.", "The resistivity times λ is 11.8 × 10⁻¹⁶ Ω m² in the ab plane and 11.2 along c, with a harmonic mean of 11.6.", "The remaining notes are on the crystal's structure and ground state.", "Only some starts reach its moments, and DFT often gives such a metal moments that the real one lacks, so this one's may not be real."]}, "run_times": {"this_property": ["r²SCAN single point with band energies, 8 runs (8 atoms, 12×12×12 k-mesh, spin-polarised): from 19 s (bands at 532 k-points) to 33 s (bands at 320 k-points) on 16 vCPUs (AMD EPYC), summing to 3.5 min.", "BoltzTraP2, band interpolation and Boltzmann transport, 4 runs (8 atoms, 18 bands): from 10 s (66 irreducible k-points) to 24 s (1,063 irreducible k-points) on 4 vCPUs (AMD EPYC), summing to 66 s.", "Together these used 61 vCPU-minutes."]}}